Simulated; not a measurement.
{"formula": "FeIr3", "space_group": "Pm-3m", "property": "surface energy and work function", "of": {"face": "(1 1 1)", "termination": "FeIr3, with FeIr3 at 2.20 Å beneath it as cut"}, "method": {"name": "r²SCAN on a slab", "program": "dft", "known_error": "In our r²SCAN tests on four faces of Fe and Ni, work functions were 0.25 to 1.0 eV too low, and Fe's mean surface energy matched measurement; other magnets' are untested."}, "notes": ["The slab was started in the crystal's magnetic order, and no other was tried at the face.", "The surface stress is rough: in our test on one face of a metal, it went from 0.8 to 1.9 N/m with the mesh and the thickness.", "The moments are sizes, for each element's outermost atoms, however deep those lie. Each is within a sphere whose radius is about 0.4 of its atom's shortest bond, so a change in that bond at the face changes the value by that alone.", "The cut breaks 23.9 Fe–Ir (2.69 to 2.70 Å) and 23.9 Ir–Ir (2.69 to 2.70 Å) bonds per nm², for the two new faces together.", "The slab is bare and stoichiometric. A learned potential (PET-OMat) chose its cut and starting positions, from which r²SCAN relaxed it. A reconstruction may have been missed, and no other thickness was tried.", "The values leave out spin–orbit coupling.", "The remaining notes are on the crystal's structure and ground state.", "A real form can lie above another if it is made at high pressure or temperature. DFT can also misrank two forms, as r²SCAN puts rutile above anatase, and hcp Co above bcc.", "r²SCAN puts the magnetic metals Cr, Fe and Co too low in energy beside many of their compounds, so one that has been made can seem unstable, most of all where that element is among its competing phases.", "r²SCAN can give a metal moments that are too large, or that the real one lacks, and can choose the wrong order."], "caution": "The crystal's structure or ground state is in some doubt; see the notes after the results.", "values": {"surface_energy_J_per_m2": 2.3, "work_function_eV": 5.22, "tensile_surface_stress_averaged_over_directions_N_per_m": 3.6, "outer_atoms_move_out_from_slab_middle_A": {"Ir": -0.05, "Fe": -0.07}, "moment_within_spheres_of_topmost_atoms_μB": {"Fe": 3.31}, "their_moment_within_spheres_in_the_crystal_μB": {"Fe": 3.21}}, "structure": {"cell": {"a": 3.806}, "sites": [["Fe", "1a", 0, 0, 0], ["Ir", "3c", 0, 0.5, 0.5]], "relaxed_in": "r²SCAN", "starting_structure": "a calculated one from the Materials Project", "slab": {"atoms": 40, "thickness_A": 11.0, "surface_cell": {"a": 5.4, "b": 9.29, "gamma": 90.0}}}, "ground_state": {"method": "r²SCAN", "program": "dft", "energy_above_hull_meV_per_atom": 31, "magnetic_order": "antiferromagnetic"}, "notes_on_the_results": {"notes": ["The remaining notes are on the crystal's structure and ground state.", "Another structure of this formula, one from the Materials Project in space group I4/mmm, lies 16 meV per atom below the crystal.", "In its magnetic order, a distortion strains the crystal by up to 0.6%, which is averaged out in the structure that is given."]}, "run_times": {"this_property": ["The learned potential PET-OMat, screening and relaxations of candidate slabs, 3 runs (at most 96 atoms): from 29 s (1 face) to 60 s (8 faces) on 16 vCPUs (AMD EPYC), summing to 2.0 min.", "r²SCAN relaxation in a fixed cell, 4 runs (spin-polarised, cell with vacuum): from 92 s (16 atoms, 100 k-points, 4 steps) to 11 min (32 atoms, 35 k-points, 5 steps) on 16 vCPUs, summing to 21 min.", "r²SCAN single point, 7 runs (spin-polarised): from 15 s (8 atoms, 2,025 k-points) to 5.5 min (40 atoms, 66 k-points, cell with vacuum) on 16 vCPUs, summing to 21 min.", "Together these used 12 vCPU-hours.", "These runs were for 4 cuts of its faces together."]}}